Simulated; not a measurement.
{"material": "amorphous SiO₂/largely crystalline HfO₂ with an oxide layer of 75% Ba and 25% Yb", "family": "dipole layers between amorphous silica and largely crystalline hafnia", "design": {"dopant": "Yb", "codopant": "Ba", "share": 75}, "added_cations_1e14_per_cm2": {"Ba": 5.44, "Yb": 1.81}, "method": "Learned potentials made this structure. NEP89 quenched the two films, and PET-MAD relaxed them, and then, with every mass set to 25 u, melted the middle of the stack at 5000 K, held it at 3200 K for 4.5 ps, cooled it to 1400 K in 9 ps and then to 100 K, and relaxed it. r²SCAN in VASP at 420 eV (PAW, Γ point, dipole correction) then relaxed it for up to 12 steps, towards 0.12 eV/Å. Atoms tagged 0 stayed where the potentials put them, and those tagged 2 moved as one body. A threshold shift is the vacuum step of a blank, which is the same stack with a layer of HfO₂, less this stack's. The learned potential is poor for open 4f shells, so it melted Lu in place of Yb, and only the DFT relaxation tells the two apart. There Yb is trivalent, with its 4f electrons held in the core, so their levels are left out of the gap. Our DFT code has no PAW file of Eu, Gd or Yb with 4f in the core, so VASP calculated these cells. The undoped ones are our DFT code's.", "check_against_measurements": "This method missed its check: for six elements, differences between mean shifts were 0.32 V off, where 0.25 was allowed and predicting no change gives 0.44. That supports a large change's direction, and not its size. The other quantities are unchecked. No measured shift was compared for Ba. No measured shift was compared for Yb.", "limits": "There is no silicon channel, gate metal or fixed charge, and the layer was put at the interface by hand. The potentials have no explicit long-range electrostatics. PET-MAD's energies favour large dipoles more than r²SCAN's do, so it probably exaggerates differences between layers. The slab's free faces can set its gap. The melt's height is fixed by an assumed volume for each oxide, which the added thickness mostly repeats.", "note": "This is one small glass. Its step scatters from glass to glass by 0.6 to 1.2 V, depending on the layer, so only the mean of many is a prediction. A state's shares are of its weight inside VASP's PAW spheres, and another division would give other shares.", "zero_of_the_shifts": "The blank only adds HfO₂ to HfO₂, which should shift nothing, yet its vacuum step lies 0.26 ± 0.05 V from that of the stack with no layer, for an unknown cause. So the zero of these shifts is unsure by about that much, and those from the blank were mostly more negative than the measured ones.", "threshold_shift_of_all_cells_V": {"mean": -1.179, "standard_error": 0.086, "cells": 127, "mean_from_the_stack_with_no_layer": -0.911}, "r2SCAN": {"vacuum_step_hafnia_less_silica_eV": -0.383, "slab_gap_eV": 4.169, "highest_filled_state_shares": {"O": 0.94, "Si": 0.0, "Hf": 0.06, "Yb": 0.0, "Ba": 0.0}, "lowest_empty_state_shares": {"O": 0.46, "Si": 0.15, "Hf": 0.21, "Yb": 0.07, "Ba": 0.11}, "threshold_shift_V": -1.442, "largest_force_left_eV_per_angstrom": 0.368, "dopants": {"Ba": {"effective_coordination_number": 5.02, "oxygen_bond_angstrom": 2.676, "share_of_its_oxygens_on_Si": 0.62, "share_of_its_oxygens_on_Hf": 0.48}, "Yb": {"effective_coordination_number": 5.7, "oxygen_bond_angstrom": 2.215, "share_of_its_oxygens_on_Si": 0.67, "share_of_its_oxygens_on_Hf": 0.67}}, "Si_O_Si_bridges": 39, "oxygens_on_one_Si": 19, "O_O_bonds": 0}, "structure_from_the_learned_potentials": {"cell_angstrom": [10.5, 10.5, 30.0], "elements": "O Si O O O O O O Si Si O O O Si O O O Si O O Si O O O Si Si O Si Si Si Si O O O O O O Si Si O Si O Si O O O O O Si Si O O O Si O O O Si O O Si O Si O O Si Si O O O O O Hf O O O Hf O O O O O O O O O Hf O Hf O O O O O O O Hf O O O O O Hf O Hf O O O Hf O Hf Hf Hf O O O Hf O Hf Hf O O O Hf Hf O Hf O Hf O O Hf O O O Hf O Hf Hf Hf O Hf O O O Yb O O Ba Ba Ba O O O Ba Yb O Ba Ba O O", "tags": "11000011000111110101000110110001100010001001010111000100100101010110100021211122221122221212212211122111121222221212111121122122212211111212211111111111111111111", "positions_angstrom": [[9.787, 3.223, 12.48], [0.784, 1.214, 9.624], [7.84, 9.416, 5.963], [8.157, 5.403, 7.753], [1.144, 0.239, 6.21], [3.814, 4.537, 5.95], [6.552, 0.919, 10.125], [2.513, 1.061, 18.895], [5.002, 1.686, 6.486], [2.759, 5.348, 6.913], [5.724, 2.92, 5.74], [4.588, 7.978, 15.979], [4.284, 9.895, 10.114], [4.721, 1.258, 16.24], [6.708, 3.994, 12.146], [5.686, 7.052, 12.693], [7.448, 3.324, 9.261], [10.471, 3.98, 11.155], [1.737, 1.59, 8.332], [1.913, 8.619, 16.834], [8.158, 5.497, 6.125], [0.932, 2.723, 6.012], [3.029, 6.828, 6.332], [9.368, 4.752, 10.194], [9.58, 8.634, 12.077], [9.995, 9.21, 9.016], [9.939, 8.482, 10.458], [3.532, 8.74, 17.05], [6.322, 9.556, 6.529], [4.019, 7.942, 6.947], [8.679, 4.283, 8.803], [5.408, 5.666, 10.249], [8.19, 7.749, 12.398], [1.177, 5.092, 6.812], [6.14, 9.698, 8.147], [0.122, 8.522, 5.967], [0.298, 7.956, 12.895], [4.744, 5.787, 8.809], [5.435, 4.437, 6.194], [9.903, 0.354, 9.065], [4.372, 6.14, 13.271], [5.652, 0.36, 5.869], [0.051, 3.935, 6.59], [4.204, 4.835, 12.286], [9.838, 3.474, 7.984], [5.049, 3.097, 10.326], [8.956, 8.503, 8.003], [1.53, 3.293, 14.112], [10.375, 3.355, 14.072], [6.148, 2.336, 9.395], [4.578, 7.365, 8.384], [5.369, 8.294, 6.115], [9.338, 4.465, 5.636], [6.649, 8.286, 12.192], [8.583, 6.984, 5.725], [2.973, 9.179, 6.857], [0.486, 2.658, 10.342], [1.333, 9.26, 6.814], [5.412, 1.902, 8.031], [0.953, 5.086, 11.752], [9.041, 8.372, 6.381], [6.362, 9.452, 13.296], [1.845, 1.586, 6.712], [6.597, 8.843, 10.687], [5.596, 4.886, 7.756], [5.411, 4.351, 11.308], [5.804, 9.957, 9.736], [3.397, 1.702, 6.303], [1.459, 0.259, 10.726], [3.217, 5.222, 8.496], [0.969, 8.95, 8.37], [6.674, 5.241, 5.495], [6.42, 7.883, 24.078], [6.269, 9.949, 19.913], [10.377, 6.145, 24.452], [1.624, 2.738, 17.058], [5.836, 9.412, 15.23], [8.916, 2.626, 20.855], [2.318, 9.641, 24.499], [5.123, 9.632, 24.448], [2.637, 4.386, 22.675], [10.418, 4.396, 22.488], [4.895, 1.565, 17.795], [3.62, 2.423, 20.635], [2.319, 6.135, 24.493], [7.893, 0.886, 22.687], [6.419, 0.884, 24.075], [7.565, 9.637, 24.505], [10.095, 4.275, 20.249], [10.424, 0.888, 22.491], [8.385, 0.25, 18.504], [10.369, 2.648, 24.442], [2.643, 0.886, 22.684], [8.639, 4.523, 18.892], [5.174, 7.878, 22.49], [7.896, 7.891, 22.694], [1.684, 0.83, 20.721], [0.942, 2.658, 20.205], [1.404, 7.484, 19.538], [5.166, 4.382, 22.482], [2.313, 2.64, 24.494], [6.529, 6.973, 18.456], [4.663, 0.752, 19.645], [6.11, 0.864, 15.451], [2.476, 3.184, 18.857], [10.426, 7.902, 22.499], [0.6, 9.936, 19.968], [7.89, 4.392, 22.682], [3.757, 6.135, 22.965], [7.56, 2.637, 24.493], [9.008, 6.141, 22.978], [1.169, 4.389, 24.071], [8.335, 6.082, 17.765], [5.172, 0.879, 22.487], [3.393, 9.828, 20.841], [5.122, 6.128, 24.444], [3.332, 7.876, 19.923], [6.249, 1.978, 20.073], [10.134, 8.135, 20.381], [7.247, 8.965, 18.468], [5.118, 2.636, 24.441], [9.496, 6.166, 20.853], [3.758, 4.304, 17.603], [1.175, 7.891, 24.082], [1.17, 0.89, 24.076], [3.908, 6.263, 20.792], [3.759, 9.636, 22.97], [7.565, 6.134, 24.503], [9.003, 2.641, 22.968], [7.1, 5.399, 16.412], [10.375, 9.649, 24.462], [3.754, 2.636, 22.964], [1.152, 4.846, 18.89], [4.026, 2.37, 15.332], [8.791, 9.595, 20.958], [2.673, 3.747, 15.777], [9.775, 2.017, 14.71], [6.415, 4.385, 24.07], [7.876, 0.899, 20.305], [9.012, 9.641, 22.982], [2.644, 7.888, 22.687], [1.426, 6.514, 17.525], [3.481, 7.092, 17.995], [8.94, 7.955, 18.767], [10.029, 4.873, 14.47], [1.141, 6.134, 13.594], [4.77, 5.531, 14.714], [2.04, 5.697, 15.763], [7.65, 5.479, 13.945], [2.548, 8.306, 10.61], [7.621, 1.49, 12.932], [9.368, 10.162, 12.483], [4.21, 9.328, 18.443], [3.95, 10.262, 16.037], [1.174, 0.61, 13.162], [5.071, 5.992, 16.815], [3.062, 7.041, 13.13], [6.002, 4.494, 20.154], [0.304, 0.312, 17.411], [7.218, 8.903, 16.457], [10.082, 6.531, 16.922]]}, "structure_after_r2SCAN": {"cell_angstrom": [10.5, 10.5, 30.0], "elements": "O Si O O O O O O Si Si O O O Si O O O Si O O Si O O O Si Si O Si Si Si Si O O O O O O Si Si O Si O Si O O O O O Si Si O O O Si O O O Si O O Si O Si O O Si Si O O O O O Hf O O O Hf O O O O O O O O O Hf O Hf O O O O O O O Hf O O O O O Hf O Hf O O O Hf O Hf Hf Hf O O O Hf O Hf Hf O O O Hf Hf O Hf O Hf O O Hf O O O Hf O Hf Hf Hf O Hf O O O Yb O O Ba Ba Ba O O O Ba Yb O Ba Ba O O", "tags": "11000011000111110101000110110001100010001001010111000100100101010110100021211122221122221212212211122111121222221212111121122122212211111212211111111111111111111", "positions_angstrom": [[10.016, 3.378, 12.497], [0.784, 1.245, 9.638], [7.84, 9.416, 5.963], [8.157, 5.403, 7.753], [1.144, 0.239, 6.21], [3.814, 4.537, 5.95], [6.583, 0.932, 10.105], [2.627, 2.034, 18.636], [5.002, 1.686, 6.486], [2.759, 5.348, 6.913], [5.724, 2.92, 5.74], [4.622, 8.646, 15.71], [4.381, 9.84, 10.194], [4.912, 1.9, 15.879], [6.864, 4.06, 12.015], [5.804, 7.162, 12.676], [7.448, 3.324, 9.261], [10.56, 4.095, 11.089], [1.737, 1.59, 8.332], [1.973, 9.466, 16.45], [8.158, 5.497, 6.125], [0.932, 2.723, 6.012], [3.029, 6.828, 6.332], [9.356, 4.776, 10.179], [9.65, 8.767, 12.055], [9.995, 9.21, 9.016], [9.936, 8.499, 10.45], [3.585, 9.514, 16.753], [6.322, 9.556, 6.529], [4.019, 7.942, 6.947], [8.679, 4.283, 8.803], [5.407, 5.689, 10.241], [8.305, 7.85, 12.454], [1.177, 5.092, 6.812], [6.14, 9.698, 8.147], [0.122, 8.522, 5.967], [0.468, 8.231, 12.816], [4.744, 5.787, 8.809], [5.435, 4.437, 6.194], [9.903, 0.354, 9.065], [4.45, 6.321, 13.197], [5.652, 0.36, 5.869], [0.051, 3.935, 6.59], [4.405, 4.896, 12.391], [9.838, 3.474, 7.984], [5.076, 3.116, 10.361], [8.956, 8.503, 8.003], [1.791, 4.06, 13.987], [10.683, 3.65, 14.033], [6.142, 2.345, 9.392], [4.578, 7.365, 8.384], [5.369, 8.294, 6.115], [9.338, 4.465, 5.636], [6.771, 8.376, 12.156], [8.583, 6.984, 5.725], [2.973, 9.179, 6.857], [0.488, 2.722, 10.292], [1.333, 9.26, 6.814], [5.412, 1.902, 8.031], [1.01, 5.301, 11.535], [9.041, 8.372, 6.381], [6.454, 9.653, 13.114], [1.845, 1.586, 6.712], [6.76, 8.836, 10.614], [5.596, 4.886, 7.756], [5.497, 4.396, 11.302], [5.878, 9.937, 9.745], [3.397, 1.702, 6.303], [1.469, 0.302, 10.736], [3.217, 5.222, 8.496], [0.969, 8.95, 8.37], [6.674, 5.241, 5.495], [6.427, 8.888, 23.775], [6.256, 10.924, 19.75], [10.383, 7.149, 24.148], [1.74, 3.678, 16.887], [5.941, 9.989, 14.985], [8.863, 3.655, 20.548], [2.325, 10.645, 24.195], [5.13, 10.637, 24.144], [2.643, 5.39, 22.371], [10.424, 5.401, 22.185], [5.209, 2.11, 17.425], [3.588, 3.374, 20.404], [2.325, 7.14, 24.189], [7.899, 1.891, 22.384], [6.425, 1.888, 23.771], [7.571, 10.642, 24.201], [10.1, 5.263, 19.954], [10.43, 1.892, 22.188], [8.33, 1.213, 18.27], [10.375, 3.652, 24.139], [2.649, 1.89, 22.38], [8.718, 5.557, 18.546], [5.18, 8.882, 22.186], [7.902, 8.895, 22.39], [1.739, 1.814, 20.449], [0.9, 3.586, 19.906], [1.385, 8.468, 19.22], [5.173, 5.387, 22.178], [2.319, 3.644, 24.19], [6.549, 7.893, 18.311], [4.693, 1.698, 19.334], [6.218, 1.467, 14.954], [2.486, 4.182, 18.675], [10.432, 8.906, 22.195], [0.658, 10.905, 19.74], [7.896, 5.396, 22.378], [3.763, 7.139, 22.662], [7.566, 3.642, 24.19], [9.014, 7.145, 22.674], [1.176, 5.394, 23.768], [8.363, 7.147, 17.481], [5.178, 1.884, 22.183], [3.424, 10.799, 20.551], [5.128, 7.133, 24.14], [3.31, 8.849, 19.65], [6.217, 2.982, 19.715], [10.154, 9.125, 20.101], [7.243, 9.93, 18.324], [5.124, 3.64, 24.137], [9.488, 7.154, 20.562], [3.929, 5.105, 17.495], [1.181, 8.895, 23.778], [1.176, 1.894, 23.773], [3.887, 7.245, 20.513], [3.765, 10.641, 22.667], [7.571, 7.138, 24.199], [9.009, 3.645, 22.665], [7.117, 6.483, 16.131], [10.381, 10.653, 24.159], [3.76, 3.641, 22.66], [1.178, 5.83, 18.659], [4.167, 3.072, 15.129], [8.803, 10.584, 20.652], [2.955, 4.543, 15.636], [10.409, 2.23, 14.742], [6.421, 5.389, 23.766], [7.827, 1.902, 20.046], [9.018, 10.645, 22.679], [2.65, 8.893, 22.383], [1.416, 7.408, 17.246], [3.454, 7.949, 17.739], [8.971, 8.952, 18.491], [10.065, 5.097, 14.406], [1.198, 6.341, 13.468], [4.651, 5.905, 14.748], [2.035, 6.407, 15.618], [7.675, 5.48, 13.947], [2.518, 8.333, 10.563], [7.804, 1.686, 12.619], [9.418, 10.299, 12.419], [4.221, 10.161, 18.152], [4.093, 10.93, 15.684], [1.28, 0.486, 13.265], [5.102, 6.813, 16.738], [3.126, 7.142, 12.862], [6.146, 5.508, 19.931], [0.333, 1.294, 17.195], [7.248, 9.686, 16.324], [10.1, 7.508, 16.592]]}, "run_times": ["melt and quench of 2 cells with the learned potential PET-MAD, 64 runs (161 atoms): 2,278 to 5,481 s each on 4 vCPUs (AMD EPYC, Intel Xeon).", "r²SCAN relaxation in VASP, 127 runs (161 atoms): 1,347 to 9,140 s each on 16 vCPUs (AMD EPYC, Intel Xeon).", "HSE06 single point in VASP, 4 runs (161 atoms): 1,898 to 2,344 s each on 16 vCPUs (AMD EPYC)."]}